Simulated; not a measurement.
{"formula": "C10H17O2PS", "space_group": "C2", "property": "effective masses", "method": {"name": "r²SCAN+rVV10 without spin–orbit coupling or phonons, as the bare bands' conductivity masses, averaged over each edge's carriers at 300 K", "program": "The DFT code and BoltzTraP2 26.3.1"}, "notes": ["A carrier's mass is the harmonic mean over directions.", "The distance to the next band is the least at one k-point, among the states within 0.1 eV of the edge.", "A density-of-states mass gives the effective density of states at 300 K, and can lie under the conductivity mass where a band isn't parabolic.", "Values are capped at 50 mₑ. A heavier mass is only rough, and the interpolation's noise can make it far too light.", "Coordinates of k are in the reciprocal axes of the conventional cell.", "The remaining notes are on the crystal's structure and ground state.", "In a crystal of molecules, the gap in r²SCAN+rVV10 was typically 35 to 45% narrower than by G₀W₀ in our tests."], "caution": "Some of these results are doubtful; see the notes after them.", "structure": {"cell": {"a": 14.752, "b": 7.31, "c": 10.333, "beta": 93.62}, "sites": [["C", "4c", 0.0034, -0.0033, 0.1786], ["C", "4c", 0.0733, 0.6947, 0.6734], ["C", "4c", 0.0977, 0, 0.802], ["C", "4c", 0.1001, 0.1664, 0.6059], ["C", "4c", 0.1278, 0.8691, 0.6927], ["C", "4c", 0.13, 0.1863, 0.7474], ["C", "4c", 0.1574, 0.9592, 0.9256], ["C", "4c", 0.2077, 0.7465, 0.3353], ["C", "4c", 0.2304, 0.826, 0.722], ["C", "4c", 0.2345, 0.2033, 0.7768], ["H", "4c", 0.0207, 0.1082, 0.1145], ["H", "4c", 0.0039, 0.7254, 0.6378], ["H", "4c", 0.0233, 0.8673, 0.1357], ["H", "4c", 0.0439, 0.0145, 0.2701], ["H", "4c", 0.0276, 0.1968, 0.5914], ["H", "4c", 0.0722, 0.62, 0.7649], ["H", "4c", 0.0956, 0.2996, 0.7924], ["H", "4c", 0.1048, 0.6068, 0.6033], ["H", "4c", 0.1374, 0.2519, 0.5408], ["H", "4c", 0.136, 0.7323, 0.3017], ["H", "4c", 0.1469, 0.8213, 0.9629], ["H", "4c", 0.1489, 0.0611, 1.0012], ["H", "4c", 0.1864, 0.9508, 0.4489], ["H", "4c", 0.2209, 0.6481, 0.4148], ["H", "4c", 0.2311, 0.3407, 0.3641], ["H", "4c", 0.2404, 0.6861, 0.757], ["H", "4c", 0.2475, 0.3077, 0.8517], ["P", "4c", 0.2349, 0.4831, 0.1481], ["O", "4c", 0.1153, 0.9771, 0.5746], ["O", "4c", 0.2266, 0.9274, 0.3787], ["S", "4c", 0.1158, 0.4599, 0.0556]], "relaxed_in": "r²SCAN+rVV10", "starting_structure": "a measured one from the Crystallography Open Database"}, "values": {"electron_mass_mₑ": 2.7, "electron_masses_by_direction_mₑ": {"at 21° from the normal to the ab plane": 1.6, "at 13° from [10−1]": 3.4, "along b": 4.7}, "electron_density_of_states_mass_mₑ": 2.5, "effective_density_of_conduction_states_at_300_K_per_cm3": 1e+20, "conduction_bottom_at": "Γ", "distance_to_the_next_conduction_band_eV": 0.26, "hole_mass_mₑ": 12, "hole_masses_by_direction_mₑ": {"along [101]": 6.3, "along b": 13, "at 21° from [10−1]": "over 50"}, "hole_density_of_states_mass_mₑ": 10, "effective_density_of_valence_states_at_300_K_per_cm3": 8.5e+20, "valence_top_at": "near k = (0.66, 0, 0.46)", "distance_to_the_next_valence_band_eV": 0.0}, "ground_state": {"method": "r²SCAN+rVV10", "program": "dft", "energy_above_hull_meV_per_atom": 137, "magnetic_order": "none"}, "notes_on_the_results": {"notes": ["Holes, whose edge lies at a point near k = (0.66, 0, 0.46): 6.35 mₑ along [101], 13.3 along b and 72 at 21° from [10−1], with a harmonic mean of 12.2. Their density-of-states mass, with all bands and valleys, is 10.4 mₑ. At the edge's own wavevector, the next band lies 0.11 eV lower. Among the states within 0.1 eV of the edge, that vertical distance falls to zero.", "HSE06 puts the valence top at zone-boundary point k = (1, 0, 0), so the holes' masses may differ from these."], "on_the_method": {"known_error": "We have no test on crystals of molecules or on bands as narrow as its holes', whose masses depend strongly on the functional, and whose real carriers often hop as small polarons."}}, "run_times": {"this_property": ["r²SCAN+rVV10 single point with band energies, 6 runs (62 atoms, 24 k-points): from 10 s (bands at 1 k-point) to 2.1 min (bands at 320 k-points) on 16 vCPUs, summing to 5.7 min.", "BoltzTraP2, band interpolation and Boltzmann transport (62 atoms, 7 bands, 443 irreducible k-points): 3 s on 4 vCPUs (AMD EPYC).", "Together these used 91 vCPU-minutes."]}}